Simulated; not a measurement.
{"formula": "Ca3Au9Zn2", "space_group": "Immm", "property": "optical response and colour of a metal", "method": {"name": "r²SCAN", "program": "dft", "known_error": "In our tests on 21 metals, its reflectance near 633 nm missed the measured one by 4 percentage points in the median, but by 19 to 28 in copper, TiN and AuAl₂, and in an earlier test by 38 in VN."}, "notes": ["The spectrum is that of independent particles, without local fields or spin–orbit coupling. The free electrons' damping isn't calculated, but taken as 0.1 eV. The transitions between bands are smeared by 0.1 eV, and their lifetimes, which would smooth peaks and dips, are left out.", "A reflectance is a flat surface's at normal incidence, and the colour is that of its mirror reflection in daylight. They and ε are means over polarisations. The film is free-standing and has that mean ε, and the sunlight is AM1.5G. The sphere is far smaller than the wavelength, and a value for a range is a mean over photon energy.", "r²SCAN puts the filled d bands of Au too high, so any transitions from them begin too low, in a true metal by some tenths of an eV.", "The lowest plasmon is taken as the first energy at which ε₁ rises through zero with an ε₂ under 2, or under 5 if that zero is sharp."], "structure": {"cell": {"a": 4.206, "b": 10.569, "c": 12.974}, "sites": [["Ca", "2a", 0, 0, 0], ["Ca", "4i", 0, 0, 0.3032], ["Au", "2d", 0.5, 0, 0.5], ["Au", "8l", 0, 0.2933, 0.1276], ["Au", "8l", 0, 0.3724, 0.3405], ["Zn", "4h", 0, 0.2145, 0.5]], "relaxed_in": "r²SCAN", "starting_structure": "a calculated one from the Alexandria database"}, "values": {"unscreened_plasma_energy_of_free_electrons_eV": 4.98, "least_unscreened_plasma_energy_over_polarisations_eV": 4.9, "polarisation_of_plasmon_and_onset": "none, as they are those of the mean ε", "lowest_plasmon_eV": null, "interband_onset_eV": null, "reflectance_percent": {"450 nm": 58, "550 nm": 67, "633 nm": 68, "650 nm": 69}, "permittivity_at_633_nm": {"ε1": -12, "ε2": 14}, "interband_ε2": {"0.5 eV": 45, "0.75 eV": 42, "1 eV": 42, "1.25 eV": 33, "1.5 eV": 22, "2 eV": 13, "3 eV": 6.1, "5 eV": 5.2}, "plasmonic_quality_−ε1/ε2_at_633_nm": 0.86, "colour_CIELAB": {"L*": 85, "a*": -2, "b*": 7, "C*": 8}, "sunlight_absorbed_by_an_opaque_piece_percent": 32, "daylight_through_a_10_nm_film_percent": 33, "width_of_hyperbolic_range_eV": 0.0, "absorption_of_a_small_sphere_in_water_um2_per_um3": {"400 to 700 nm": 28, "700 to 1350 nm": 4.3}, "mean_interband_ε2_from_800_to_2500_nm": 36}, "ground_state": {"method": "r²SCAN", "program": "dft", "energy_above_hull_meV_per_atom": 39, "magnetic_order": "none"}, "notes_on_the_results": {"notes": ["The free electrons' plasma energy is 4.98 eV (4.9 along a, 5.0 along b and 5.0 along c). The mean ε₁ first rises through zero at 7.97 eV, but with an ε₂ of 2.3 that is too damped to count as a plasmon. With such a loss a zero counts only if its width is under a fifth of its energy, and this one's width is 7.22 eV. The mean ε has no plasmon up to 23 eV.", "The mean ε₂ of the transitions between bands is already over 1 at 0.3 eV, the lowest energy that is looked at, so no onset is given.", "At 633 nm, by axis, ε is −5.5 + 16i along a, −18 + 13i along b and −12 + 13i along c. Depending on the polarisation, it reflects 58% along a, 78% along b and 69% along c, a contrast of 20 points.", "The absorption of a small sphere of it in water has no strong, clear peak between 0.5 and 5 eV, but rises to 78 μm² per μm³ by 5 eV. The sphere's plasmon needs ε₁ near −3.5 and a small ε₂.", "From 7.76 eV to 8 eV, the highest that is looked at, ε₁ is negative for one polarisation and positive for another, and that is the widest of several such stretches. But to count as hyperbolic it has to be larger in size than ε₂ in both, and no such range is 0.05 eV wide. Within that stretch it comes nearest at 7.96 eV, where ε is −0.40 + 2.5i along a, 0.05 + 2.2i along b and 0.32 + 2.1i along c."]}, "run_times": {"this_property": ["r²SCAN single point with independent-particle optics (14 atoms, 216 k-points, 108-point k-mesh for the optics, 212 bands, k·p interpolation between the k-points): 4.7 min on 4 vCPUs (Intel Xeon)."]}}